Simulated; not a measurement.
{"formula": "VFe2Zn", "space_group": "Fm-3m", "property": "magnetic ground state among collinear orders", "method": {"name": "r²SCAN", "program": "dft", "known_error": "On metals of V to Ni other than oxides and halides in our tests, it told rightly whether a magnet has a net moment or is an antiferromagnet in 82 of 96, made strong magnets' net moments 14% too large on average, and gave moments to 13 of 22 that have no magnetic order. Its competing phases and elements may have used any of our builds. Put on one zero, their energies agreed within 0.13 meV per atom in nine of ten, but about one magnetic run in fifty ended in another state."}, "notes": ["The moments are spins alone, and a site's is that within a sphere whose radius is about 0.4 of its atom's shortest bond.", "Moments that are too large can reverse the polarisation's sign, as they do in iron.", "r²SCAN puts the magnetic metals Cr, Fe and Co too low in energy beside many of their compounds, so one that has been made can seem unstable, most of all where that element is among its competing phases.", "In our tests r²SCAN made most magnetic metals' net moments too large, a few by over half. A weak moment can be several times too large, and even a large one may not be real."], "caution": "Some of these results are doubtful; see the notes after them.", "structure": {"cell": {"a": 5.875}, "sites": [["V", "4a", 0, 0, 0], ["Fe", "8c", 0.25, 0.25, 0.25], ["Zn", "4b", 0.5, 0.5, 0.5]], "relaxed_in": "r²SCAN", "starting_structure": "a calculated one from the Alexandria database"}, "values": {"magnetic_order": "ferrimagnetic", "kind_of_order_is_decided_in_this_method": true, "net_moment_μB_per_formula_unit": 3.56, "magnetisation_T": 0.82, "site_moments_μB": {"V": -1.5, "Fe": 2.74}, "spin_polarisation_at_fermi_level_percent": -52, "list_of_orders": [{"order": "the ground state's order (spins opposed in all of the Fe–V pairs at 2.54 Å and none of the Fe–Fe pairs at 2.94 Å)", "energy_meV_per_magnetic_atom": 0}, {"order": "spins opposed in 1/3 of the Fe–Fe pairs at 2.94 Å (no moment on V)", "energy_meV_per_magnetic_atom": 41}, {"order": "spins opposed in 3/4 of the Fe–V pairs at 2.54 Å and half of the Fe–Fe pairs at 2.94 Å (0.8 μB on V)", "energy_meV_per_magnetic_atom": 78}]}, "ground_state": {"method": "r²SCAN", "program": "dft", "energy_above_hull_meV_per_atom": 146}, "notes_on_the_results": {"notes": ["By their coarse meshes of k-points, the list's energies can be several meV off.", "The polarisation is averaged over about 0.1 eV, and is negative since it favours the minority spin.", "Spins are opposed in all of the Fe–V pairs at 2.54 Å and in none of the Fe–Fe pairs at 2.94 Å.", "This is the lowest state found from eight collinear starts. The list's distances and energies, per V or Fe atom, are from rougher runs with fewer k-points, on the structure relaxed from parallel spins. Some spins of a parallel start turned over by themselves, so there is no relaxed parallel state to compare with. The list leaves out further states, from +117 up."]}}